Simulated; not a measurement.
{"formula": "YMgGa3", "space_group": "I-4m2", "property": "electric field gradients and quadrupole couplings", "method": {"name": "r²SCAN", "program": "dft", "known_error": "In our tests on 74 crystals, 83 quadrupole couplings of various elements lay typically 10% from the measured ones, and within 25% four times in five, though small ones can be far off."}, "notes": ["The gradients are for atoms at rest. Vzz is the tensor's principal value of largest size. A coupling is the size of eQVzz/h, for the isotope's tabulated quadrupole moment Q (Stone, IAEA, INDC(NDS)-0833, 2021). A site's number counts its element's sites in the structure's order."], "caution": "Some of these results are doubtful; see the notes after them.", "structure": {"cell": {"a": 4.165, "c": 11.369}, "sites": [["Y", "2a", 0, 0, 0], ["Mg", "2c", 0, 0.5, 0.25], ["Ga", "2d", 0, 0.5, 0.75], ["Ga", "4e", 0, 0, 0.3938]], "relaxed_in": "r²SCAN", "starting_structure": "a calculated one from the Alexandria database"}, "values": {"sites": {"Y": {"Vzz_1e21_V_per_m2": 4.3, "asymmetry": 0.0}, "Mg": {"Vzz_1e21_V_per_m2": -1.09, "asymmetry": 0.0, "isotope": "25Mg", "quadrupole_coupling_size_MHz": 5.24, "highest_NQR_line_MHz": 1.57}, "Ga1": {"Vzz_1e21_V_per_m2": 0.46, "asymmetry": 0.0, "Vzz_axis": "along c", "isotope": "69Ga", "quadrupole_coupling_size_MHz": 1.89, "highest_NQR_line_MHz": 0.944}, "Ga2": {"Vzz_1e21_V_per_m2": -4.11, "asymmetry": 0.3, "Vzz_axis": "at right angles to c", "isotope": "69Ga", "quadrupole_coupling_size_MHz": 17.0, "highest_NQR_line_MHz": 8.62}}}, "ground_state": {"method": "r²SCAN", "program": "dft", "energy_above_hull_meV_per_atom": 69, "magnetic_order": "none"}, "notes_on_the_results": {"notes": ["By Löwdin's projections, Ga1's p orbital along the axis of Vzz holds 0.79 electrons, and the two across it 0.85 each on average; Ga2's p orbital along the axis of Vzz holds 1.05 electrons, and the two across it 0.80 each on average. These counts move charge from anions to cations, so they compare only between sites with like neighbours, and to about 0.03 electron. In our tests such counts followed large changes of a gradient, but not always those of about 10%.", "At Y and Mg, a coarser mesh of k-points may change the gradient by up to a quarter, or by 0.04 × 10²¹ V/m² where it is small.", "The remaining notes are on the crystal's structure and ground state.", "Another structure of this formula, one from Alexandria in space group Cmcm, lies 62 meV per atom below the crystal."]}, "run_times": {"this_property": ["r²SCAN single point with electric field gradients, 2 runs (5 atoms): 46 s (1,944 k-points) and 75 s (4,000 k-points) on 4 vCPUs (Intel Xeon).", "r²SCAN single point (5 atoms, 864 k-points): 23 s on 4 vCPUs (Intel Xeon).", "Together these used 9.6 vCPU-minutes."]}}